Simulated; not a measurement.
{"formula": "Sr6Sb2N", "space_group": "P2_1/c", "property": "Mössbauer parameters", "of": {"nucleus": "121Sb"}, "method": {"name": "r²SCAN+rVV10", "program": "dft", "known_error": "In our tests its isomer shifts missed 16 measured ones by 0.5 mm/s on average, and its quadrupole couplings missed 83 measured ones of various elements, three of them Sb's, by 10% in the median."}, "notes": ["The parameters are for atoms at rest. Velocities are for the γ ray of 37.13 keV. The coupling is eQVzz, for the ground level's tabulated quadrupole moment Q of −543 mb (Stone, IAEA, INDC(NDS)-0833, 2021).", "The isomer shift is against InSb, from the density at the nucleus by a straight line that is fitted to the measured shifts of 16 sites. In our tests that line put InSb itself at +0.47 mm/s, and not at zero. How well it ranks similar crystals hasn't been tested.", "Spin–orbit coupling is left out, which can move the gradients at and beside Sb. In our tests it moved some heavy elements' by next to nothing, and Bi's in Bi₂Se₃ by over half."], "caution": "The crystal's structure or ground state is in some doubt; see the notes after the results.", "values": {"sites": {"Sb": {"isomer_shift_mm_per_s": 1.21, "quadrupole_coupling_mm_per_s": -2.54, "Vzz_1e21_V_per_m2": 5.78, "asymmetry": 0.68, "Vzz_axis": "at 84° to its shortest bond (to Sr)"}}}, "structure": {"cell": {"a": 7.407, "b": 7.408, "c": 12.926, "beta": 124.9}, "sites": [["Sr", "4e", 0.2147, 0.0011, 0.2409], ["Sr", "4e", 0.2222, 0.7268, 0.0129], ["Sr", "4e", 0.2867, 0.2095, 0.0139], ["Sb", "4e", 0.2526, 0.0131, 0.7497], ["N", "2a", 0, 0, 0]], "relaxed_in": "r²SCAN+rVV10", "starting_structure": "a calculated one from the Alexandria database"}, "ground_state": {"method": "r²SCAN+rVV10", "program": "dft", "energy_above_hull_meV_per_atom": 105, "magnetic_order": "none"}, "notes_on_the_results": {"notes": ["By Löwdin's projections, Sb's valence shell holds 1.48 s and 3.88 p electrons, of which the p orbital along the axis of Vzz holds 1.27 electrons, and the two across it 1.31 each on average. These counts move charge from anions to cations, so they compare only between sites with like neighbours, and to about 0.03 electron. In our tests an imbalance of under 0.2 electron followed the gradient poorly. In a few test crystals an s electron was worth about −19 mm/s of shift, and a p electron +1.", "The remaining notes are on the crystal's structure and ground state.", "Started from a learned potential's guess instead, DFT relaxes the crystal into another form, with space group P2_1/c and 34.97 Å³ per atom, which is 12 meV per atom lower, and which the energy above the hull doesn't count."]}, "run_times": {"this_property": ["r²SCAN+rVV10 single point with electric field gradients, 2 runs (18 atoms): 14 s (150 k-points) and 66 s (350 k-points) on 16 vCPUs.", "r²SCAN+rVV10 single point (18 atoms, 150 k-points): 39 s on 16 vCPUs (Intel Xeon).", "Together these used 32 vCPU-minutes."]}}